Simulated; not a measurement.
{"step": "SiClOC(CH3)(CHC(CH3)(O))* → acac* + SiCl*", "abbreviations": {"acac": "acetylacetonate, C5H7O2"}, "face": "CsCl-type RuSi(110)", "about": "Part of a network of reactions for the thermal atomic layer deposition of RuSi on itself. The slab was cut from the crystal at rev-vdW-DF2's lattice (a = 2.931 Å), and is 6.3 Å thick, with its lowest 50% of atoms held and Ru and Si outermost. In rev-vdW-DF2 it had the lowest surface energy of 8 endings of 5 low-index faces that aren't polar, each in its smallest cell, at chemical potentials midway between those of the film's equilibria with its two neighbouring solids. In rev-vdW-DF2's tests of this slab with Cl, CO and an adatom, a finer k-mesh than the energies' moved an energy of adsorption by up to 0.03 eV (1.5%), a wider cell (where the site was the same) by 0.02 eV (1.1%), and more held layers by 0.04 eV (2.2%), where the percentages are of those energies' mean size. The film is taken to be this form of the crystal, though it may grow in another, or be amorphous.", "method": "Plane-wave PAW DFT in our DFT code. rev-vdW-DF2 made the structures and vibrations, from starts that learned potentials proposed, and r²SCAN+rVV10, optB88-vdW and RPBE are single points on those structures. optB88-vdW is close kin to rev-vdW-DF2, so their agreement shows little, and RPBE has no dispersion, so it binds large fragments too weakly. A star marks what is adsorbed. Each fragment is alone in its cell on a clean face, where a film that grows is crowded and rough. Energies are electronic, with no zero-point energy unless they say so. The slab is Ru32Si32, with its lowest 32 atoms held, in a cell of 0.97 nm² by 22.5 Å, with a dipole correction. Its k-mesh is 2×2 shifted for structures and 3×3 for energies, which are extrapolated from a Gaussian smearing of 0.2 eV. Each energy had a search for lower electronic states. rev-vdW-DF2's also tested for a magnet, and the other methods have spin only where it found one. Wavenumbers are with the slab held still, so by the reduced mass the stretch of a bond to one of its atoms is too low, by up to about half where that atom is much the lighter. Reactants and products are each at their lowest found, and apart, from runs that aren't among those timed here. Atoms count as bonded within 1.22 times the sum of their covalent radii plus 0.1 Å, and hollows of different stacking aren't told apart.", "search": "The learned potential PET-MAD began 18 scans and 40 guesses with the bonds half made, and refined the lowest, which it also tried at 24 other places. Another learned potential climbed from 32 copies of the lowest tops. DFT tried 2 of the lowest paths, and a lower one may exist. Moves between sites and conformers are taken to be faster than the step. One calculator jumped between all these structures, which is the likely cause of any warning on its trajectory's energy.", "known_errors": ["Against 15 barriers of small molecules on Ru, Rh, Ir and NiAl, derived from measurements (three are those of functionals that match molecular beams, one of them RPBE), the mean absolute error was 0.41 eV (46% of the mean size) in rev-vdW-DF2, 0.50 (55%) in r²SCAN+rVV10, 0.35 (39%) in optB88-vdW and 0.16 (18%) in RPBE. On average rev-vdW-DF2 put the 7 from the gas 0.56 eV (77%) too low, the 5 splittings on the surface 0.29 eV (31%) too low and the 3 recombinations 0.28 eV (22%) too high. In rev-vdW-DF2, 29 differences between them of over 0.2 eV (0.87 on average) were 58% off, and 86% had the right sign. So rev-vdW-DF2 missed our pass mark (0.2 eV and 25%, with differences under 50% off and 85% right in sign). RPBE met it. Trends between faces are barely tested. No measured case had a halogen, a precursor or a large ligand, or was on Mo or a silicide.", "A random 162 steps were searched again on PET-MAD alone, about three times as hard and from another seed. In rev-vdW-DF2 its top was over 0.1 eV lower (about 14% of a typical barrier) in 24, and that much higher in 11. Only 10 of the lower ones were converged saddles that lead to the products, and those were at most 0.5 eV lower.", "As a test of the program alone, VASP made r²SCAN+rVV10 single points on the same structures for 1099 steps of smaller fragments without spin. Its barriers differed from our DFT code's by a mean 0.004 eV (0.6% of their mean size), and by at most 0.03."], "outcome": "In DFT a rough band between a minimum of the reactants and one of the products showed no saddle above both, so the top is the highest minimum on it.", "top_above_the_reactants_eV": {"rev-vdW-DF2": 0.65, "r²SCAN+rVV10": 0.69, "optB88-vdW": 0.68, "RPBE": 0.71, "range": "0.06 eV, 9% of their mean size (0.04 eV without RPBE)"}, "reaction_energy_eV": {"rev-vdW-DF2": 0.58, "r²SCAN+rVV10": 0.55, "optB88-vdW": 0.6, "RPBE": 0.29, "range": "0.31 eV, 61% of their mean size (0.05 eV without RPBE)", "signs": "agree"}, "rates": {"about": "By transition-state theory, at kT/h over the highest in free energy of the top and the two sides, with no tunnelling, diffusion or count of equivalent paths. Where two fragments meet, a constant is per site, and is to be multiplied by both coverages. The adsorbate's atoms vibrate harmonically on a rigid slab, with imaginary modes and those under 50 cm⁻¹ raised to that, which understates the entropy of what is loosely bound.", "°C": [200, 300, 400], "forward": {"rev-vdW-DF2_zero_point_change_to_the_top_eV": -0.02, "rev-vdW-DF2_prefactor_over_the_top_at_300_°C_per_s": "4.7e+13", "log10_rate_constant_per_s": {"rev-vdW-DF2": [6.9, 8.2, 9.1], "r²SCAN+rVV10": [6.3, 7.7, 8.7], "optB88-vdW": [6.5, 7.8, 8.8], "RPBE": [6.2, 7.6, 8.6], "range": [0.7, 0.6, 0.5], "range_without_RPBE": [0.6, 0.5, 0.4]}}, "backward": {"rev-vdW-DF2_zero_point_change_to_the_top_eV": -0.01, "rev-vdW-DF2_prefactor_over_the_top_at_300_°C_per_s": "3.4e+12", "log10_rate_constant_per_s": {"rev-vdW-DF2": [11.8, 12.0, 12.2], "r²SCAN+rVV10": [11.0, 11.4, 11.6], "optB88-vdW": [11.7, 11.9, 12.1], "RPBE": [8.1, 8.9, 9.5], "range": [3.7, 3.1, 2.7], "range_without_RPBE": [0.8, 0.6, 0.6]}}}, "in_rev-vdW-DF2": {"apart": {"SiClOC(CH3)(CHC(CH3)(O))*": "C to 1 Ru (×2); O to 1 Si; Si to 2 Ru and 1 Si", "acac*": "O to 1 Ru; C to 1 Ru (×2); O to 1 Si", "SiCl*": "Si to 2 Ru and 2 Si"}, "along_the_path": {"before": {"eV_against_the_top_on_the_structures_mesh": -0.46, "parting_O14–Si15_Å": 1.77, "bonded": "O to 1 Si (×2); C to 1 Ru (×2); Si to 2 Ru and 1 Si"}, "top": {"eV_against_the_top_on_the_structures_mesh": 0.0, "parting_O14–Si15_Å": 2.94, "bonded": "O to 1 Si; C to 1 Ru (×2); O to 1 Ru and 1 Si; Si to 2 Ru and 2 Si"}, "after": {"eV_against_the_top_on_the_structures_mesh": 0.0, "parting_O14–Si15_Å": 2.94, "bonded": "O to 1 Si; C to 1 Ru (×2); O to 1 Ru and 1 Si; Si to 2 Ru and 2 Si"}}, "at_the_top": {"bonds_to_the_slab_Å": {"O6–Si(s)": [1.8], "C7–Ru(s)": [2.28], "C9–Ru(s)": [2.19], "O14–Si(s)": [1.85], "O14–Ru(s)": [2.36], "Si15–Ru(s)": [2.3, 2.31], "Si15–Si(s)": [2.64, 2.86]}, "own_bonds_Å": {"C1–C5": 1.49, "C5–O6": 1.33, "C5–C7": 1.41, "C7–C9": 1.49, "C9–C10": 1.51, "C9–O14": 1.38, "Si15–Cl16": 2.08}, "bader_charge_e": -1.0, "bader_charges_e": {"C1": 0.02, "C5": 0.59, "O6": -1.31, "C7": -0.11, "C9": 0.42, "C10": 0.03, "O14": -1.23, "Si15": 1.09, "Cl16": -0.73}, "work_function_eV": {"clean": 5.14, "with_it": 4.33}, "d_band_centre_of_the_bonded_atoms_when_clean_eV": -1.33, "largest_move_of_a_slab_atom_Å": 0.49, "wavenumbers_cm-1": "32 64 92 111 127 153 155 180 191 207 227 237 262 278 284 307 416 447 464 551 557 565 617 783 844 903 950 989 991 1013 1137 1158 1199 1302 1346 1348 1399 1408 1420 1429 1469 2910 2928 2985 3008 3020 3040 3050", "structure_Å": "C1 0.00 0.00 3.23; H2 0.29 -1.06 3.30; H3 -1.01 0.09 2.81; H4 -0.04 0.43 4.25; C5 0.98 0.79 2.44; O6 0.61 2.04 2.15; C7 2.29 0.37 2.14; H8 2.62 -0.56 2.62; C9 3.34 1.42 2.00; C10 3.54 2.40 3.14; H11 2.63 2.98 3.33; H12 3.80 1.83 4.06; H13 4.37 3.09 2.91; O14 4.53 0.90 1.55; Si15 6.38 -1.38 1.69; Cl16 6.59 -1.59 3.75; Si(s) 1.02 2.47 0.45; Ru(s) 1.89 -0.13 -0.05; Ru(s) 3.43 2.29 0.00; Si(s) 4.41 -0.14 0.02; Si(s) 7.92 -2.60 -0.06; Ru(s) 5.30 -2.46 -0.05; Ru(s) 7.05 -0.11 -0.10"}}, "notes": ["Another path has a saddle in rev-vdW-DF2, at +0.12 eV from this top."], "run_times": ["a search for a fragment's poses with the learned potential PET-MAD (80 atoms): 270 s on 16 vCPUs (AMD EPYC).", "a search for a step's saddles with the learned potential PET-MAD (80 atoms): 760 s on 16 vCPUs (AMD EPYC).", "rev-vdW-DF2 search for a saddle and its ends in our DFT code, with the learned potential PET-MAD choosing the steps, 2 runs (80 atoms): 93 to 609 s each on 16 vCPUs (AMD EPYC).", "rev-vdW-DF2 relaxation of a slab in our DFT code (64 atoms): 22 s on 16 vCPUs (AMD EPYC).", "rev-vdW-DF2 single point on a slab in our DFT code, with a search for lower electronic states, 3 runs (64 to 80 atoms): 13 to 146 s each on 16 vCPUs (AMD EPYC).", "r²SCAN+rVV10 single point on a slab in our DFT code, with a search for lower electronic states, 2 runs (64 to 80 atoms): 57 to 79 s each on 16 vCPUs (AMD EPYC).", "optB88-vdW single point on a slab in our DFT code, with a search for lower electronic states, 2 runs (64 to 80 atoms): 25 to 29 s each on 16 vCPUs (AMD EPYC).", "RPBE single point on a slab in our DFT code, with a search for lower electronic states, 2 runs (64 to 80 atoms): 15 to 20 s each on 16 vCPUs (AMD EPYC).", "searches for saddles and their ends with a learned potential, and not DFT (80 atoms): 23 s on one shared H100.", "rev-vdW-DF2 force constants of an adsorbate by finite differences in our DFT code, 3 runs (80 atoms): 333 to 404 s each on 16 vCPUs (AMD EPYC, Intel Xeon)."]}